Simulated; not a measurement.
{"formula": "C6H5Cl2NO", "space_group": "P2_1/c", "property": "spin–orbit splittings at the band edges", "method": {"name": "r²SCAN with spin–orbit coupling", "program": "dft", "known_error": "In our tests on 11 semiconductors with no atom heavier than tellurium, r²SCAN's split-off energies were typically 5% under the measured ones (in Carrier and Wei, arXiv:cond-mat/0403409), while its gaps are usually too narrow, and its spin splittings have had only one test against measurement (Sakano et al., arXiv:1205.3005)."}, "notes": ["The bands, and so the gap, were made self-consistent with spin–orbit coupling, with no atom moved.", "The crystal has an inversion, which with time reversal keeps every level twofold, so no band's spins are split.", "Coordinates of k are in the reciprocal axes of the conventional cell.", "The remaining notes are on the crystal's structure and ground state.", "In a crystal of molecules, the gap in r²SCAN+rVV10 was typically 35 to 45% narrower than by G₀W₀ in our tests."], "structure": {"cell": {"a": 7.193, "b": 4.89, "c": 20.28, "beta": 104.29}, "sites": [["C", "4e", 0.0057, 0.0338, 0.1032], ["C", "4e", 0.0487, 0.7343, 0.3573], ["C", "4e", 0.092, 0.0875, 0.6883], ["C", "4e", 0.2425, 0.7342, 0.8587], ["C", "4e", 0.3153, 0.1073, 0.9364], ["C", "4e", 0.3764, 0.5901, 0.398], ["H", "4e", 0.0877, 0.2228, 0.4648], ["H", "4e", 0.1515, 0.5085, 0.601], ["H", "4e", 0.2859, 0.5773, 0.8278], ["H", "4e", 0.4093, 0.2547, 0.9679], ["H", "4e", 0.4728, 0.1077, 0.1004], ["O", "4e", 0.0572, 0.631, 0.2083], ["N", "4e", 0.1283, 0.1266, 0.935], ["Cl", "4e", 0.2503, 0.5681, 0.0486], ["Cl", "4e", 0.3243, 0.265, 0.2181]], "relaxed_in": "r²SCAN+rVV10", "starting_structure": "a measured one from the Crystallography Open Database"}, "values": {"r²SCAN_gap_without_the_coupling_eV": 2.17, "r²SCAN_gap_with_the_coupling_eV": 2.16, "valence_top_at": "near k = (0.15, 0.36, 0.25)", "conduction_bottom_at": "Γ", "valence_spin_splitting_meV": 0, "valence_spin_splitting_coefficient_α_eV_Å": 0, "conduction_spin_splitting_meV": 0, "conduction_spin_splitting_coefficient_α_eV_Å": 0}, "ground_state": {"method": "r²SCAN+rVV10", "program": "dft", "energy_above_hull_meV_per_atom": 239, "magnetic_order": "none"}, "notes_on_the_results": {"notes": ["Without the coupling, neither edge is a threefold level that lies clear of the other bands, so no split-off energy is given."]}, "run_times": {"this_property": ["r²SCAN single point, 2 runs (60 atoms): 5 s (16 k-points) and 12 s (60 k-points) on 16 vCPUs (AMD EPYC).", "r²SCAN single point with band energies, 3 runs (60 atoms, 16 k-points): from 9 s (bands at 10 k-points) to 14 s (bands at 41 k-points) on 16 vCPUs (AMD EPYC), summing to 36 s.", "r²SCAN+SOC single point with band energies (60 atoms, 16 k-points, with a search for the band edges over many further k-points): 54 s on 16 vCPUs (AMD EPYC).", "Together these used 29 vCPU-minutes."]}}